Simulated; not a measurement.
{"formula": "SrCaV2O6", "space_group": "Pmc2_1", "property": "magnetic ordering temperature, exchange couplings and magnons", "method": {"name": "r²SCAN linear response, with a classical Monte Carlo", "program": "The DFT code and UppASD 6.0.2", "known_error": "On insulators it came within a fifth of the measured ordering temperature for 10 of 16 in our first test, but within a quarter for only 3 of 11 in a second, where it gave 0.5 to 5 times the measured one."}, "notes": ["These values belong to the calculated collinear order, which may well not be the real one, and another order would have others.", "The spins are turned slightly, with all the electrons free to relax, and the energy is mapped on E = −Σ J e·e over pairs of unit vectors, so a positive J favours parallel spins.", "The response is on a k-mesh of 567 points, with 212 empty bands and a smearing of 0.1 eV.", "The response leaves out the U with which the crystal was relaxed.", "The Curie–Weiss temperature is much rougher than an ordering temperature, and can have the wrong sign where couplings compete.", "The remaining notes are on the crystal's structure and ground state.", "r²SCAN+U can choose the wrong magnetic order, or give one to a crystal that really has none.", "A U can give moments to a compound with one d electron that really has none, as it does the metal SrVO₃, and VO₂, whose ions really pair."], "caution": "Some of these results are doubtful; see the notes after them.", "structure": {"cell": {"a": 7.793, "b": 5.37, "c": 5.335}, "sites": [["Sr", "2a", 0, 0.2481, 0], ["Ca", "2b", 0.5, 0.2476, 0.034], ["V", "4c", 0.2547, 0.2485, 0.5128], ["O", "2a", 0, 0.2844, 0.5135], ["O", "2b", 0.5, 0.1979, 0.5042], ["O", "4c", 0.2359, 0.0359, 0.2421], ["O", "4c", 0.2786, 0.4639, 0.7803]], "relaxed_in": "r²SCAN+U (U = 1 eV on V)", "starting_structure": "a calculated one from the Alexandria database"}, "values": {"neel_temperature_K": null}, "ground_state": {"method": "r²SCAN+U", "program": "dft", "energy_above_hull_meV_per_atom": 30, "magnetic_order": "antiferromagnetic"}, "notes_on_the_results": {"notes": ["Since this calculation closes the gap, none of the figures below is given as a value.", "In this calculation it is a metal, although the ground state has a gap, so what follows are a metal's couplings and may be far from the insulator's. Its spins are V 0.91 μB, with what they induce around them.", "The chief couplings in meV, each with the first atom's number of such neighbours and how their spins lie: V–V +7.5 (2 at 3.77 Å, parallel), +8.0 (2 at 3.80 Å, parallel), −2.9 (1 at 3.82 Å, opposed), −2.8 (1 at 3.97 Å, opposed), −1.7 (2 at 5.37 Å, opposed), +1.3 (2 at 5.37 Å, parallel), +8.7 (2 at 7.57 Å, parallel), −0.2 (2 at 7.57 Å, parallel). They are chosen by strength, number and nearness, and the strongest left out is V–V +5.0 (2 at 8.48 Å, opposed), 0.0 (4 at 8.48 Å, half opposed).", "All of one atom's couplings add up to: V +46.3 meV. In such a sum each counts as positive where it favours this order. The model fades them out between 7 and 14 Å, and each sum is of the faded ones, though the chief couplings are given whole. Couplings that aren't listed change these sums markedly. In the model, parallel spins lie 0.54 meV per spin below this order, with the structure held.", "Cooled in UppASD, the model ends in another collinear order, 8.0 meV per spin below this order. That gain is 25.6% of the cooled state's energy. In that state the V–V pairs at 7.79 Å that are parallel in this order have a mean cosine of −1.00, and the V–V pairs at 8.55 Å that are opposed in this order have a mean cosine of +1.00.", "In a classical Monte Carlo (UppASD) the cooled state orders at 185 K, against 241 K in mean field. That state isn't the collinear order that was calculated. Couplings from small turns may not hold so far from the calculated order, so they suggest only that turning some spins would lower it. Moments this small change their size as they turn, which the model leaves out, so the temperatures may be wrong by a factor of two or more. The Curie–Weiss temperature is +183 K."]}, "run_times": {"this_property": ["r²SCAN single point (20 atoms, 72 k-points, spin-polarised, light settings): 44 s on 16 vCPUs (AMD EPYC).", "r²SCAN single point with exchange couplings (20 atoms, 567 k-points, spin-polarised): 2.0 h on 16 vCPUs (AMD EPYC).", "UppASD, classical Heisenberg Monte Carlo temperature scan with the model's ground state (4 spins and 404 couplings per cell, supercells of some thousands of spins): 38 s on 16 vCPUs (AMD EPYC).", "Together these used 32 vCPU-hours."]}}